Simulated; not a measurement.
{"formula": "Mg2NiRh", "space_group": "P4/mmm", "property": "relaxed structure and formation energy", "method": {"name": "r²SCAN", "program": "dft", "known_error": "On alloys and other crystals with few anions or none in our tests, it missed measured formation enthalpies by 0.05 eV per atom and volumes by 1.5% on average. Its competing phases and elements may have used any of our builds. Put on one zero, their energies agreed within 0.13 meV per atom in nine of ten, but about one magnetic run in fifty ended in another state."}, "notes": ["A learned potential took the relaxation's first steps, and DFT finished it. No distortion of lower symmetry was looked for, except any that an order of spins or orbitals brings, so the crystal may be unstable against one.", "The hull is built from a list of measured and predicted phases of these elements, in the same method. Most of those were relaxed by a learned potential and then loosely by DFT, which in a few left the potential's cell as it was.", "In our tests the cohesive energies of 22 transition metals missed by 0.4 eV per atom on average, and a compound carries its elements' errors in proportion.", "The states at the Fermi level are averaged over about 0.1 eV.", "The formation energy is relative to hcp Mg, ferromagnetic fcc Ni and fcc Rh."], "values": {"formation_energy_eV_per_atom": -0.301, "energy_above_hull_meV_per_atom": 41, "cohesive_energy_eV_per_atom": 3.68, "band_gap_eV": 0.0, "states_at_fermi_level_per_eV_per_atom": 0.38, "unenhanced_sommerfeld_coefficient_mJ_per_K2_per_mol_of_atoms": 0.89, "density_g_per_cm3": 6.13, "volume_Å3_per_atom": 14.25, "magnetic_order": "none", "dimensions_of_bonding": 3, "is_polar": false, "nearest_neighbours_Å": {"Mg–Ni": 2.64, "Mg–Rh": 2.65}, "neighbours": {"Mg": "4 Ni at 2.64 Å, 4 Rh at 2.65 Å and 6 Mg (1 at 3.00, 1 at 3.02 and 4 at 3.08 Å)", "Ni": "8 Mg at 2.64 Å, 2 Rh at 3.01 Å and 4 Ni at 3.08 Å", "Rh": "8 Mg at 2.65 Å, 2 Ni at 3.01 Å and 4 Rh at 3.08 Å"}, "lowest_mixture_of_other_formulas": [{"formula": "Mg3Rh2", "space_group": "I4/mmm", "share_of_atoms": 0.625, "formation_energy_eV_per_atom": -0.446, "structure_is_by_analogy": true}, {"formula": "MgNi2", "space_group": "P6_3/mmc", "share_of_atoms": 0.375, "formation_energy_eV_per_atom": -0.167, "structure_is_from": "the Materials Project"}], "energy_above_that_mixture_meV_per_atom": 41}, "structure": {"cell": {"a": 3.077, "c": 6.018}, "sites": [["Mg", "2g", 0, 0, 0.2489], ["Ni", "1c", 0.5, 0.5, 0], ["Rh", "1d", 0.5, 0.5, 0.5]], "relaxed_in": "r²SCAN", "before_relaxation": {"source": "a calculated one from the Alexandria database", "space_group": "P4/mmm", "cell": {"a": 3.116, "c": 6.064}, "sites": [["Mg", "2g", 0, 0, 0.2493], ["Ni", "1c", 0.5, 0.5, 0], ["Rh", "1d", 0.5, 0.5, 0.5]]}}, "notes_on_the_results": {"notes": ["Another structure of this formula, one from the Materials Project in space group Fm-3m, lies 20 meV per atom below the crystal. That structure has a formation energy of −0.320 eV per atom and 14.2 Å³ per atom, and is listed with 4 atoms in its primitive cell. On its own mesh of k-points, that structure's gap is zero in r²SCAN.", "No lower state came from starting with parallel or opposed spins. The first, coarse run had moments, which died in the relaxation."]}, "run_times": {"relaxation_and_ground_state": ["The learned potential PET-OMat, first guess at the structure, which DFT may not use (4 atoms): 8 s on 4 vCPUs (AMD EPYC).", "r²SCAN single point, 9 runs: from 8 s (4 atoms, 144 k-points, spin-polarised) to 24 s (8 atoms, 256 k-points, spin-polarised, light settings) on 4 vCPUs (Intel Xeon), summing to 2.0 min.", "r²SCAN relaxation, 2 runs (4 atoms, 648 k-points, spin-polarised): 26 s (6 steps) and 38 s (7 steps) on 4 vCPUs (Intel Xeon).", "r²SCAN relaxation (4 atoms, 3,600 k-points, 4 steps): 12 s on 16 vCPUs (Intel Xeon).", "r²SCAN single point with band energies (4 atoms, 810 k-points, bands at 337 k-points): 12 s on 4 vCPUs (Intel Xeon).", "Together these used 17 vCPU-minutes."]}}